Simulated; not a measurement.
{"formula": "YAlGe", "space_group": "I4/mmm", "property": "optical response and colour of a metal", "method": {"name": "r²SCAN", "program": "dft", "known_error": "In our tests on 21 metals, its reflectance near 633 nm missed the measured one by 4 percentage points in the median, but by 19 to 28 in copper, TiN and AuAl₂, and in an earlier test by 38 in VN."}, "notes": ["The spectrum is that of independent particles, without local fields or spin–orbit coupling. The free electrons' damping isn't calculated, but taken as 0.1 eV. The transitions between bands are smeared by 0.1 eV, and their lifetimes, which would smooth peaks and dips, are left out.", "A reflectance is a flat surface's at normal incidence, and the colour is that of its mirror reflection in daylight. They and ε are means over polarisations. The film is free-standing and has that mean ε, and the sunlight is AM1.5G. The sphere is far smaller than the wavelength, and a value for a range is a mean over photon energy. The dip is the lowest clear local minimum from 390 to 750 nm, and its place is only rough.", "The lowest plasmon is taken as the first energy at which ε₁ rises through zero with an ε₂ under 2, or under 5 if that zero is sharp. The strongest peak of energy loss can lie far higher. Over 8 eV ε₁ often grazes zero, so the plasmon can be many eV wide, and another zero could have counted. Its energy hasn't been tested against measurement."], "structure": {"cell": {"a": 4.114, "c": 14.374}, "sites": [["Y", "4e", 0, 0, 0.1614], ["Al", "4c", 0, 0.5, 0], ["Ge", "4e", 0, 0, 0.3669]], "relaxed_in": "r²SCAN", "starting_structure": "a calculated one from the Alexandria database"}, "values": {"unscreened_plasma_energy_of_free_electrons_eV": 4.29, "polarisation_of_plasmon_and_onset": "none, as they are those of the mean ε", "lowest_plasmon_eV": 15.56, "interband_onset_eV": null, "reflectance_percent": {"450 nm": 49, "550 nm": 49, "633 nm": 52, "650 nm": 53}, "permittivity_at_633_nm": {"ε1": 1.9, "ε2": 20}, "dip_in_reflectance": {"wavelength_nm": 510, "reflectance_percent": 47}, "interband_ε2": {"0.5 eV": 28, "0.75 eV": 21, "1 eV": 20, "1.25 eV": 24, "1.5 eV": 29, "2 eV": 19, "3 eV": 18, "5 eV": 11}, "colour_CIELAB": {"L*": 76, "a*": 3, "b*": 1, "C*": 3}, "sunlight_absorbed_by_an_opaque_piece_percent": 46, "daylight_through_a_10_nm_film_percent": 25, "width_of_hyperbolic_range_eV": 0.0, "absorption_of_a_small_sphere_in_water_um2_per_um3": {"400 to 700 nm": 12, "700 to 1350 nm": 4.9}, "mean_interband_ε2_from_800_to_2500_nm": 24}, "ground_state": {"method": "r²SCAN", "program": "dft", "energy_above_hull_meV_per_atom": 29, "magnetic_order": "none"}, "notes_on_the_results": {"notes": ["The mean ε₁ first rises through zero at 0.89 eV, but with an ε₂ of 23 that is too damped to count as a plasmon. The lowest zero that is sharp, or has little loss, is the plasmon at 15.56 eV.", "Up to 8 eV, the mean ε₂ of the transitions between bands has a local peak of 31 at 1.4 eV. It is already over 1 at 0.3 eV, the lowest energy that is looked at, so no onset is given. A clear window, in which it stays under 1 just above the plasmon, is looked for only where the plasmon lies under 5 eV.", "At 633 nm, by axis, ε is −0.82 + 22i across c and 7.4 + 17i along c. Depending on the polarisation, it reflects 56% across c and 46% along c, a contrast of 10 points.", "The absorption of a small sphere of it in water has no strong, clear peak between 0.5 and 5 eV, but rises to 47 μm² per μm³ by 5 eV. The sphere's plasmon needs ε₁ near −3.5 and a small ε₂.", "From 3.14 eV to 3.88 eV, ε₁ is negative for one polarisation and positive for another, and that is the widest of several such stretches. But to count as hyperbolic it has to be larger in size than ε₂ in both, and no such range is 0.05 eV wide. Within that stretch it comes nearest at 3.35 eV, where ε is −5.4 + 19i across c and 5.4 + 20i along c.", "The remaining notes are on the crystal's structure and ground state.", "The crystal lies 29 meV per atom above another structure of this formula, a measured one (COD 9007848) in space group Cmcm."]}, "run_times": {"this_property": ["r²SCAN single point with independent-particle optics (6 atoms, 512 k-points, 75 bands, k·p interpolation between the k-points): 38 s on 4 vCPUs (Intel Xeon)."]}}